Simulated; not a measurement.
{"formula": "WMo3", "space_group": "Immm", "property": "Bader charges", "method": {"name": "r²SCAN, with Bader's analysis of the density", "program": "our DFT code", "known_error": "In our tests on over 100 crystals, our DFT code's and VASP's mean charges of an element differed by 0.01 e in the median, and by about 0.3 e at most, in perchlorates, where our DFT code's match a calculation with all the electrons."}, "notes": ["A Bader charge is not an oxidation state: in a salt it's usually smaller, and in an alloy it also counts how the atoms share the space.", "Our own script averages the atoms' charges, and gives any maximum of the density on a bond between two like atoms of a non-metal or metalloid to those atoms.", "Electrons between the atoms, as in an electride, count as an atom's unless the density has a maximum there.", "The values leave out spin–orbit coupling."], "structure": {"cell": {"a": 3.155, "b": 4.463, "c": 8.927}, "sites": [["W", "2a", 0, 0, 0], ["Mo", "2c", 0.5, 0.5, 0], ["Mo", "4j", 0.5, 0, 0.25]], "relaxed_in": "r²SCAN", "starting_structure": "a calculated one from the Alexandria database"}, "values": {"mean_charges_e": {"W": -0.15, "Mo": 0.05}, "mean_basin_volumes_Å3": {"W": 16.8, "Mo": 15.3}}, "ground_state": {"method": "r²SCAN", "program": "our DFT code", "energy_above_hull_meV_per_atom": 2, "magnetic_order": "none"}, "run_times": {"this_property": ["Our DFT code, r²SCAN single point with Bader charges (4 atoms, 3,456 k-points): 51 s on 4 vCPUs (Intel Xeon)."]}}